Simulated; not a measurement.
{"formula": "CaAl2Si2O8", "space_group": "P-1", "property": "point defect", "of": {"defect": "Mn on Al's site", "site": ["Al", "2i", 0.3802, 0.4324, 0.8101]}, "method": {"name": "r²SCAN supercell at one k-point, searched from several starting structures in PBEsol, corrected for its size, and set against HSE06's band edges", "program": "VASP 6.6.1, with our DFT code for the band edges and the permittivity, and pydefect 0.10.1 for the correction", "known_error": "Twenty-nine levels of Ti to Cu, nearly all in tetrahedral semiconductors, were 0.2 eV from measured ones on average, but both in gaps of over 3.5 eV were 0.8 too high; formation energies were 0.5 eV off for Schottky and Frenkel pairs, nearly all in halides, and a like calculation of neutral oxygen vacancies was 0.8 eV off."}, "notes": ["Only the nearest neighbours are listed, so longer bonds may be left out.", "The remaining notes are on the crystal's structure and ground state.", "The gap in r²SCAN is typically 20 to 30% too narrow, by our tests."], "caution": "Some of these results are doubtful; see the notes after them.", "values": {"stable_charges": null, "transition_levels": null, "formation_energy_with_fermi_level_at_valence_band_top_eV": null, "formation_energy_with_fermi_level_in_mid_gap_eV": null}, "structure": {"cell": {"a": 8.149, "b": 8.765, "c": 9.474, "alpha": 89.68, "beta": 82.3, "gamma": 84.89}, "sites": [["Ca", "2i", 0.1892, 0.0816, 0.0767], ["Ca", "2i", 0.2677, 0.4224, 0.5], ["Al", "2i", 0.0238, 0.7778, 0.555], ["Al", "2i", 0.1114, 0.7278, 0.0475], ["Al", "2i", 0.3802, 0.4324, 0.8101], ["Al", "2i", 0.4997, 0.0598, 0.3112], ["Si", "2i", 0.0016, 0.4458, 0.2061], ["Si", "2i", 0.1064, 0.07, 0.706], ["Si", "2i", 0.4044, 0.7607, 0.4459], ["Si", "2i", 0.4762, 0.7462, 0.9544], ["O", "2i", 0.0066, 0.0651, 0.331], ["O", "2i", 0.0088, 0.7002, 0.8982], ["O", "2i", 0.026, 0.12, 0.8703], ["O", "2i", 0.0664, 0.3778, 0.3531], ["O", "2i", 0.089, 0.2071, 0.5901], ["O", "2i", 0.1337, 0.5592, 0.1377], ["O", "2i", 0.1828, 0.4658, 0.7539], ["O", "2i", 0.2282, 0.6983, 0.5108], ["O", "2i", 0.2924, 0.8255, 0.0217], ["O", "2i", 0.295, 0.0102, 0.7122], ["O", "2i", 0.3725, 0.9148, 0.3596], ["O", "2i", 0.3955, 0.2802, 0.9289], ["O", "2i", 0.4329, 0.1314, 0.1536], ["O", "2i", 0.4455, 0.5958, 0.8723], ["O", "2i", 0.4748, 0.2154, 0.4325], ["O", "2i", 0.4974, 0.3887, 0.6414]], "relaxed_in": "r²SCAN", "starting_structure": "a calculated one from the Materials Project"}, "ground_state": {"method": "r²SCAN", "program": "our DFT code", "energy_above_hull_meV_per_atom": 4, "magnetic_order": "none"}, "notes_on_the_results": {"notes": ["Charges from +4 to −4 were calculated, in a supercell of 104 atoms whose images lie 11.4 Å apart. There, at one mean-value k-point, away from Γ, VASP relaxed 59 defect structures with PBEsol, and then, with r²SCAN, the best at each charge that the defect held. A relaxation stops, often at its first step in the second functional, once it is predicted to gain under 4 meV more in the first or 8 meV in the second, and that gain is counted. One that runs out of steps may have up to 50 meV left. The size correction (after Kumagai and Oba) uses a static permittivity of 5.5 to 10.2 by axis. Of three sites it is on the one that is lowest at a charge of +4, by 0.60 and 0.71 eV in PBEsol. Its other charges were started only there, and on another site its levels may differ. Of the four sites that Al has, only three were calculated.", "The band edges are HSE06's, by our DFT code, 6.7 eV apart. Aligned by the mean electrostatic potential, HSE06's valence-band top lies 0.84 eV below r²SCAN's, and its conduction-band bottom 0.27 eV above r²SCAN's, whose gap is 5.61 eV with the supercell's settings. Unless it is said below, a deep level stays put while those edges move, so its depth changes by that edge's shift.", "The defect's levels aren't settled, since at a charge of +4 a run didn't finish or didn't settle.", "The study goes on without counting those runs of the defect, so none of the numbers below is settled. That leaves no calculated state at a charge of +4, though one there may be stable. It may lie far lower, so any formation energy below may be far too high, and any charge beyond those that were calculated is a guess. As the Fermi level rises through the gap, the defect's charge goes from +2 to +1, then 0, then −1. (+2/+1) lies 0.90 eV above the valence-band top and 5.82 eV below the conduction-band bottom. (+1/0) lies 2.12 eV above the valence-band top and 4.60 eV below the conduction-band bottom. (0/−1) lies 3.53 eV above the valence-band top and 3.19 eV below the conduction-band bottom.", "At a charge of +2, with two unpaired electrons and 87% of the atoms' spin on one Mn, it has 4 O at 1.66 to 1.73 Å, where Al had 4 O at 1.71 to 1.77 Å. At a charge of +1, with three unpaired electrons and 92% of the atoms' spin on one Mn, it has 4 O at 1.73 to 1.80 Å, where Al had 4 O at 1.71 to 1.77 Å. At a charge of 0, with four unpaired electrons and 94% of the atoms' spin on one Mn, it has 4 O at 1.80 to 1.96 Å, where Al had 4 O at 1.71 to 1.77 Å. At a charge of −1, with five unpaired electrons and 96% of the atoms' spin on one Mn, it has 4 O at 1.95 to 2.07 Å, where Al had 4 O at 1.71 to 1.77 Å, and lies 0.4 Å off the site, and one Ca atom has moved 1.4 Å towards the defect's site.", "Formation energy, not settled: 1.48 eV with the Fermi level in mid-gap (−1.55 eV at the valence-band top and −1.72 eV at the conduction-band bottom), under the conditions of growth that favour the defect most, with chemical potentials, counted from the elements at 0 K, of −1.51 eV for Mn and −4.50 eV for Al, in equilibrium with solid Al₂SiO₅ from the Materials Project and solid MnAlSiO₅ from the Materials Project. Where the energy is below zero, the defect would form until it had moved the Fermi level. These energies put the crystal 4 meV per atom above its competing phases of other formulas, which is within the functional's error, so it is taken as level with them, which narrows the chemical potentials' range or fixes them.", "At a charge of −1 the defect can capture a hole from the valence-band top, which frees 3.53 eV. Its luminescence isn't settled, since its levels aren't, so these numbers are only for information. The atoms then move, by 10.5 amu^½ Å in mass-weighted distance, and give 1.57 eV to phonons, so the emission peaks at 1.96 eV. Of that relaxation, 0.44 eV is the correction for the cell's size, mostly for the ions' polarisation beyond it. The motion and its forces are only those within the cell. By the forces that set off that motion, the phonons' mean energy is 68 meV, and so the Huang–Rhys factor is 23. That makes the band 0.77 eV wide at half its height in the cold, and 0.83 eV at 300 K. The two states' parabolas cross 0.61 eV up, which is the classical barrier to capture without light. Any error in HSE06's gap passes into these energies.", "At a charge of +4 and −4 at least one starting structure didn't settle, or rearranged the whole cell, and is left out. Where Mn has a partly filled d or f shell, its levels are less sure, since r²SCAN misplaces such a shell.", "Another form of this crystal is 4 meV per atom lower, so this one may be unstable to a distortion that this supercell can't hold."]}, "run_times": {"this_property": ["Our DFT code, r²SCAN single point (52 atoms, 16 k-points): 9 s on 16 vCPUs (AMD EPYC).", "Our DFT code, HSE06 single point (52 atoms, 12 k-points): 2.5 min on 32 vCPUs (AMD EPYC).", "Our DFT code, r²SCAN single point with band energies (52 atoms, 36 k-points, bands at 4 k-points): 17 s on 16 vCPUs (AMD EPYC).", "Our DFT code, r²SCAN DFPT Γ-point phonons, permittivity and Born charges with their ground state (52 atoms, 16 k-points, further k-points of its own for the field's response): 9 s on one H100 GPU.", "pydefect, finite-size charge corrections, 59 runs: 2 to 4 s each on 4 vCPUs, summing to 2.6 min.", "Its runs, timed or not, include those on the perfect crystal, and any on an element, but not those behind its hull of competing phases."]}}